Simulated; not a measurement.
{"formula": "SrLu2O4", "space_group": "Pnma", "property": "point defect", "of": {"defect": "interstitial Sr"}, "method": {"name": "HSE06 supercell at one k-point, with the atoms held where r²SCAN left them after a search in PBEsol, and corrected for its size", "program": "VASP 6.6.1, with our DFT code for the band gap and the permittivities, and pydefect 0.10.1 for the correction"}, "notes": ["Charges from +2 to 0 were calculated, in a supercell of 84 atoms whose images lie 10.0 Å apart. There, at one mean-value k-point, away from Γ, VASP relaxed seven defect structures with PBEsol, and then, with r²SCAN, the best at each charge that the defect held. A relaxation stops, often at its first step in the second functional, once it is predicted to gain under 4 meV more in the first or 8 meV in the second, and that gain is counted. One that runs out of steps may have up to 50 meV left. The size correction (after Kumagai and Oba) uses a static permittivity of 15.9 to 17.7 by axis.", "Only its likeliest places were calculated, so a lower one may have been missed. Only the nearest neighbours are listed, so longer bonds may be left out.", "The remaining notes are on the crystal's structure and ground state.", "The gap in r²SCAN is typically 20 to 30% too narrow, by our tests."], "caution": "Some of these results are doubtful; see the notes after them.", "values": {"host_band_gap_eV": 5.3, "stable_charges": [2, 1, 0], "further_charges_may_be_stable": true, "transition_levels": [{"charges": "+2/+1", "above_valence_band_eV": null, "below_conduction_band_eV": null}, {"charges": "+1/0", "above_valence_band_eV": null, "below_conduction_band_eV": null}]}, "structure": {"cell": {"a": 9.965, "b": 3.331, "c": 11.73}, "sites": [["Sr", "4c", 0.2462, 0.25, 0.1508], ["Lu", "4c", 0.0739, 0.25, 0.3883], ["Lu", "4c", 0.0786, 0.25, 0.8912], ["O", "4c", 0.0757, 0.25, 0.5762], ["O", "4c", 0.2902, 0.25, 0.8306], ["O", "4c", 0.3776, 0.25, 0.521], ["O", "4c", 0.4816, 0.25, 0.2832]], "relaxed_in": "r²SCAN", "starting_structure": "a calculated one from the Open Quantum Materials Database"}, "ground_state": {"method": "r²SCAN", "program": "our DFT code", "energy_above_hull_meV_per_atom": 0, "magnetic_order": "none"}, "notes_on_the_results": {"notes": ["VASP then ran HSE06 on three of the defect's structures and on the perfect cell, with the atoms held. Those are the states that were stable in r²SCAN or might become so, and the hybrid hasn't tested any other charge. The valence-band top is the perfect cell's highest level, moved by r²SCAN's step from its k-point to the true top, and the gap of 5.3 eV is HSE06's by our DFT code.", "A carrier is widely spread in the hybrid. In so small a cell its exchange with itself and the size correction then make its level too deep, so that isn't settled.", "As the Fermi level rises through the gap, the defect's charge goes from +2 to +1, then 0. (+2/+1) isn't settled, and came out 4.96 eV above the valence-band top and 0.34 eV below the conduction-band bottom. (+1/0) isn't settled, and came out 5.22 eV above the valence-band top and 0.08 eV below the conduction-band bottom. No negative state was found to be stable in the gap.", "Counting from the valence-band top, the study from r²SCAN's energies, in the same gap, has (+2/+1) not settled; (+1/0) not settled. Not all of that study's levels are settled.", "At a charge of +2, it has 5 O at 2.22 to 2.39 Å and 1 Sr at 2.61 Å, and one Sr atom has moved 0.7 Å away from it. At a charge of +1, with one unpaired electron and 53% of the atoms' spin on two Sr and two Lu, it has 5 O at 2.26 to 2.41 Å and 1 Sr at 2.57 Å, and one Sr atom has moved 0.8 Å away from it. At a charge of 0, it has 5 O at 2.29 to 2.42 Å, 1 Sr at 2.55 Å and 1 Lu at 2.76 Å, and one Sr atom has moved 0.8 Å away from it.", "At a charge of 0 a carrier has a wide orbital, which in so small a cell gains up to 0.11 eV too much by exchange with itself, so it may be bound that much less. At a charge of +1 the structure wasn't relaxed in the hybrid, and may spread the electron too far in so polar a crystal, so its level may be deeper.", "No run was made at a negative charge, since the search stops where PBEsol shows no level of the defect's own for more electrons, so such a state isn't ruled out.", "HSE06 often makes so wide a gap too narrow, by a few tenths of an eV or, in the widest, by over 2 eV, so levels may lie further from one edge or both than is given, and one just inside the true gap may be missed.", "The remaining notes are on the crystal's structure and ground state.", "Learned potentials relaxed some other structures of this formula and put them higher, and DFT didn't calculate them, so one may still be lower."], "on_the_method": {"known_error": "This sort of defect wasn't checked systematically, but donors' levels deeper than 0.1 eV were 0.3 eV from measured ones on average, and anion vacancies' 0.5 eV."}}, "run_times": {"this_property": ["Our DFT code, r²SCAN single point (28 atoms, 24 k-points): 17 s on 4 vCPUs (AMD EPYC).", "Our DFT code, HSE06 single point (28 atoms, 12 k-points): 86 s on 16 vCPUs (AMD EPYC).", "Our DFT code, r²SCAN single point with band energies (28 atoms, 48 k-points, bands at 4 k-points): 30 s on 4 vCPUs (AMD EPYC).", "Our DFT code, r²SCAN DFPT Γ-point phonons, permittivity and Born charges with their ground state (28 atoms, 24 k-points, further k-points of its own for the field's response): 2.2 min on 16 vCPUs (AMD EPYC).", "pydefect, finite-size charge corrections, 17 runs: 2 to 7 s each on 4 vCPUs, summing to 59 s.", "Its runs, timed or not, include those on the perfect crystal, and the semilocal search for the defect's structures."]}}